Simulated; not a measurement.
{"formula": "LiBa3SbO6", "space_group": "R-3c", "property": "spin–orbit splittings at the band edges", "method": {"name": "r²SCAN with spin–orbit coupling", "program": "dft", "known_error": "In our tests on 11 semiconductors with no atom heavier than tellurium, r²SCAN's split-off energies were typically 5% under the measured ones (in Carrier and Wei, arXiv:cond-mat/0403409), while its gaps are usually too narrow, and its spin splittings have had only one test against measurement (Sakano et al., arXiv:1205.3005)."}, "notes": ["The bands, and so the gap, were made self-consistent with spin–orbit coupling, with no atom moved.", "The crystal has an inversion, which with time reversal keeps every level twofold, so no band's spins are split.", "Coordinates of k are in the reciprocal axes of the conventional cell.", "The remaining notes are on the crystal's structure and ground state.", "The gap in r²SCAN is typically 20 to 30% too narrow, by our tests."], "structure": {"cell": {"a": 10.302, "c": 11.564}, "sites": [["Li", "6a", 0, 0, 0.25], ["Ba", "18e", 0.3504, 0, 0.25], ["Sb", "6b", 0, 0, 0], ["O", "36f", 0.0174, 0.165, 0.3964]], "relaxed_in": "r²SCAN", "starting_structure": "a calculated one from the Open Quantum Materials Database"}, "values": {"r²SCAN_gap_without_the_coupling_eV": 3.93, "r²SCAN_gap_with_the_coupling_eV": 3.94, "valence_top_at": "zone-boundary point k = (0.5, 0.5, 0)", "conduction_bottom_at": "Γ", "valence_spin_splitting_meV": 0, "valence_spin_splitting_coefficient_α_eV_Å": 0, "conduction_spin_splitting_meV": 0, "conduction_spin_splitting_coefficient_α_eV_Å": 0}, "ground_state": {"method": "r²SCAN", "program": "dft", "energy_above_hull_meV_per_atom": 0, "magnetic_order": "none"}, "notes_on_the_results": {"notes": ["Without the coupling, neither edge is a threefold level that lies clear of the other bands, so no split-off energy is given."]}, "run_times": {"this_property": ["r²SCAN+SOC single point with band energies (22 atoms, 32 k-points, with a search for the band edges over many further k-points): 15 s on 16 vCPUs (AMD EPYC)."]}}